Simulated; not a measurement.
{"formula": "Na2SnBr5", "space_group": "Cmcm", "property": "orbital make-up of the electronic states", "method": {"name": "r²SCAN+rVV10, with Löwdin's projections of the states", "program": "our DFT code", "known_error": "In our tests on 61 crystals, our DFT code and VASP agreed within 0.05 eV on a centre and 1 point on a share nine times in ten, but another choice of orbitals often changes a share by 10 to 60% of itself, and typically moves a centre by 0.1 eV, or by 0.3 for an early metal's d and 0.7 for a metal's p."}, "notes": ["Our DFT code projects the states on free atoms' orbitals, made orthogonal by Löwdin's method, and our own script averages over energy, so counts and shares are approximate.", "A shell's centre is the mean energy of the middle 80% of its filled states, over all its element's atoms, and its marks are the means around their 10% and 90% points. Its count includes its share of the bonds, so a formally empty shell has one too.", "Energies are from the Fermi level, and states are counted down to −17 eV. A shell may have gaps between its marks, so its centre is a mean and needn't be a level. Weight in a distant band can pull a mark far out, and the centre too.", "Densities of states are of both spins, and are converged to about 5%, except beside narrow peaks and in dips. Those at the Fermi level are averaged over about 0.1 eV, so beside a steep edge they take in its tail.", "The rest of the states lies in shells that aren't named, such as most elements' outer s, or in no orbital, as between the atoms. Most metals' empty p shells aren't projected on, so their neighbours' counts and shares take in part of that weight.", "These states are calculated without spin–orbit coupling, which would split Br 4p and Sn 5p."], "caution": "The crystal's structure or ground state is in some doubt; see the notes after the results.", "values": {"filled_shells": {"Sn 5s": {"electrons_per_atom": 1.6, "centre_eV": -6.44, "lower_mark_eV": -10.9, "upper_mark_eV": -0.3}, "Sn 5p": {"electrons_per_atom": 1.7, "centre_eV": null, "lower_mark_eV": null, "upper_mark_eV": -3.0}, "Br 4p": {"electrons_per_atom": 5.5, "centre_eV": -2.63, "lower_mark_eV": -4.3, "upper_mark_eV": -1.7}}, "states_at_the_fermi_level_per_eV_per_atom": 0.23, "mean_states_per_eV_per_atom_in_ranges_from_the_fermi_level": {"−1.5 to 0 eV": 0.083, "−0.3 to 0 eV": 0.27, "0 to 0.3 eV": 0.17, "0 to 1.5 eV": 0.084}, "shares_at_the_fermi_level_percent": {"Br 4p": 61, "Sn 5s": 30, "Sn 5p": 5, "the rest": 4}, "states_at_the_fermi_level_per_eV_per_atom_of_its_element": {"Sn 5s": 0.55, "Sn 5p": 0.098, "Br 4p": 0.23}}, "structure": {"cell": {"a": 5.638, "b": 13.753, "c": 13.652}, "sites": [["Na", "8f", 0, 0.1631, 0.0643], ["Sn", "4c", 0, 0.813, 0.25], ["Br", "4c", 0, 0.2912, 0.25], ["Br", "8f", 0, 0.0499, 0.6134], ["Br", "8f", 0, 0.3236, 0.5926]], "relaxed_in": "r²SCAN+rVV10", "starting_structure": "a calculated one from the Alexandria database"}, "ground_state": {"method": "r²SCAN+rVV10", "program": "our DFT code", "energy_above_hull_meV_per_atom": 94, "magnetic_order": "none"}, "notes_on_the_results": {"notes": ["Part of Sn 5p lies far down, among the s bands, which pull its lower mark down to −15.0 eV, and can pull its centre too, which comes out at −5.95 eV, so neither is given as a value.", "Within 1.5 eV of the Fermi level the density of states, per eV and atom and averaged over about 0.1 eV, is highest (0.29) at −0.10 eV. It stays above half of that from −0.42 to +0.28 eV. Within 1.5 eV of the Fermi level it is lowest (0.000) at the upper end of that range.", "The remaining notes are on the crystal's structure and ground state.", "In our runs, under 1% of the halogen-rich crystals that began from a measured structure were metals without moments. So the real crystal may distort, split its valences or take moments, and have a gap, though HSE06 seldom opened one in such a metal's own structure."]}, "run_times": {"this_property": ["Our DFT code, r²SCAN+rVV10 single point with density of states (16 atoms, 147 k-points, 845-point k-mesh for the density of states): 25 s on 16 vCPUs (AMD EPYC)."]}}